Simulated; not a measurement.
{"formula": "Cu6Au5Ga", "space_group": "Cmmm", "property": "relaxed structure and formation energy", "method": {"name": "r²SCAN", "program": "our DFT code", "known_error": "On alloys and other crystals with few anions or none in our tests, it missed measured formation enthalpies by 0.05 eV per atom and volumes by 1.5% on average. Its competing phases and elements may have used any of our builds. Put on one zero, their energies agreed within 0.13 meV per atom in nine of ten, but about one magnetic run in fifty ended in another state."}, "notes": ["A learned potential took the relaxation's first steps, and DFT finished it. No distortion of lower symmetry was looked for, except any that an order of spins or orbitals brings, so the crystal may be unstable against one.", "The values with spin–orbit coupling rest on a further run, with no atom moved. All the others leave it out. In our tests on six compounds, our DFT code and VASP differed by 0.01 eV per atom on average in the coupling's effect on the formation energy.", "The hull is built from a list of measured and predicted phases of these elements, in the same method. Most of those were relaxed by a learned potential and then loosely by DFT, which in a few left the potential's cell as it was.", "In our tests the cohesive energies of 22 transition metals missed by 0.4 eV per atom on average, and a compound carries its elements' errors in proportion.", "The states at the Fermi level are averaged over about 0.1 eV.", "A label such as Cu1 counts that element's sites, in the structure's order.", "The formation energy is relative to fcc Cu, fcc Au and α-Ga."], "structure": {"cell": {"a": 3.984, "b": 11.936, "c": 7.24}, "sites": [["Cu", "4k", 0, 0, 0.2513], ["Cu", "8n", 0, 0.3357, 0.2538], ["Au", "2b", 0.5, 0, 0], ["Au", "4i", 0, 0.1674, 0], ["Au", "4j", 0, 0.1622, 0.5], ["Ga", "2c", 0.5, 0, 0.5]], "relaxed_in": "r²SCAN", "before_relaxation": {"source": "a calculated one from the Alexandria database", "space_group": "P2/m", "cell": {"a": 4.077, "b": 7.298, "c": 6.299, "beta": 107.08}, "sites": [["Cu", "2i", 0, 0.2504, 0], ["Cu", "4o", 0.336, 0.2544, 0.6713], ["Au", "1d", 0.5, 0, 0], ["Au", "2m", 0.1673, 0, 0.3344], ["Au", "2n", 0.1633, 0.5, 0.3248], ["Ga", "1e", 0.5, 0.5, 0]]}}, "values": {"formation_energy_eV_per_atom": -0.063, "energy_above_hull_meV_per_atom": 15, "cohesive_energy_eV_per_atom": 3.67, "band_gap_eV": 0.0, "states_at_fermi_level_per_eV_per_atom": 0.3, "unenhanced_sommerfeld_coefficient_mJ_per_K2_per_mol_of_atoms": 0.7, "density_g_per_cm3": 13.85, "volume_Å3_per_atom": 14.34, "magnetic_order": "none", "formation_energy_with_spin_orbit_eV_per_atom": -0.075, "band_gap_with_spin_orbit_eV": 0.0, "states_at_fermi_level_with_spin_orbit_per_eV_per_atom": 0.29, "dimensions_of_bonding": 3, "is_polar": false, "nearest_neighbours_Å": {"Cu–Au": 2.64, "Cu–Ga": 2.65}, "neighbours": {"Cu1": "6 Au (2 at 2.64 and 4 at 2.70 Å), 2 Ga at 2.68 Å and 4 Cu at 2.80 Å [cuboctahedron]", "Cu2": "1 Ga at 2.65 Å, 7 Au at 2.67 to 2.73 Å and 4 Cu (2 at 2.80 and 2 at 2.86 Å) [cuboctahedron]", "Au1": "8 Cu (4 at 2.69 and 4 at 2.70 Å) and 4 Au at 2.82 Å [cuboctahedron]", "Au2": "8 Cu (2 at 2.70, 4 at 2.71 and 2 at 2.72 Å) and 4 Au (2 at 2.80 and 2 at 2.82 Å) [cuboctahedron]", "Au3": "8 Cu (2 at 2.64, 4 at 2.67 and 2 at 2.73 Å), 2 Ga at 2.78 Å and 2 Au at 2.89 Å [cuboctahedron]", "Ga": "8 Cu (4 at 2.65 and 4 at 2.68 Å) and 4 Au at 2.78 Å [cuboctahedron]"}, "shortest_distances_of_other_pairs_Å": {"Ga–Ga": 3.98}, "lowest_mixture_of_other_formulas": [{"formula": "CuAu", "space_group": "P4/mmm", "share_of_atoms": 0.5, "formation_energy_eV_per_atom": -0.055, "structure_is_from": "the Materials Project"}, {"formula": "Cu3Au", "space_group": "Pm-3m", "share_of_atoms": 0.333, "formation_energy_eV_per_atom": -0.041, "structure_is_from": "the Materials Project"}, {"formula": "AuGa", "space_group": "Pnma", "share_of_atoms": 0.167, "formation_energy_eV_per_atom": -0.219, "structure_is_from": "the Materials Project"}], "energy_above_that_mixture_meV_per_atom": 15}, "notes_on_the_results": {"notes": ["The crystal's relaxation began in space group P2/m with 12 atoms in the primitive cell, and ended within 0.03 Å of the higher symmetry of space group Cmmm.", "No other structure of this formula was found to lie lower.", "No lower state came from starting with parallel spins."]}, "run_times": {"relaxation_and_ground_state": ["The learned potential PET-MAD, first guess at the structure, which DFT may not use (12 atoms): 12 s on 4 vCPUs (AMD EPYC).", "Our DFT code, r²SCAN single point, 2 runs (12 atoms): 13 s (48 k-points, spin-polarised) and 17 s (216 k-points, light settings) on 4 vCPUs (AMD EPYC).", "Our DFT code, r²SCAN single point, 2 runs (12 atoms, 216 k-points, spin-polarised, light settings): 13 to 15 s each on 16 vCPUs (AMD EPYC).", "Our DFT code, r²SCAN relaxation, 2 runs (12 atoms): 20 s (240 k-points, 7 steps) and 29 s (540 k-points, 6 steps) on 16 vCPUs (AMD EPYC).", "Our DFT code, r²SCAN single point with band energies (12 atoms, 300 k-points, bands at 204 k-points): 15 s on 16 vCPUs (AMD EPYC).", "Our DFT code, r²SCAN single point with density of states (12 atoms, 108 k-points, 864-point k-mesh for the density of states): 12 s on 16 vCPUs (AMD EPYC).", "Our DFT code, r²SCAN+SOC single point with density of states (12 atoms, 108 k-points, 864-point k-mesh for the density of states): 43 s on 16 vCPUs (AMD EPYC).", "Together these used 42 vCPU-minutes."]}}